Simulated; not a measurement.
{"formula": "LaLuO3", "space_group": "R-3", "property": "Seebeck coefficient against doping and temperature", "of": {"carriers": "electrons"}, "method": {"name": "Boltzmann equation at a constant relaxation time, on HSE06's bands with spin–orbit coupling, as our own script fitted them to its levels and r²SCAN's", "program": "The DFT code and BoltzTraP2 26.3.1", "known_error": "In our only tests with gaps over 1 eV in r²SCAN, on three oxides and TiCoSb, whose gaps reach 2.2 eV, it fell short of all 14 measured coefficients, typically by a third."}, "notes": ["BoltzTraP2 interpolated the bands from 220 k-points that symmetry leaves distinct, and misses further points near the edges by about 3 meV.", "Each mass is that of one parabolic band with as many electrons and the same conductivity or Seebeck coefficient.", "The values without an axis are for grains of all orientations side by side.", "While one sign of carrier conducts, the coefficient depends on how the relaxation time changes with energy, and not on its length. The second set of values has scattering in proportion to the density of states, which in doped crystals missed measurements by more, nearly always falling short, and sometimes had the wrong sign.", "Doping only moves the Fermi level in the static crystal's bands, which is crude at 10²¹ per cm³. Phonon drag and polarons are left out, and whether the crystal can be so doped or so heated isn't calculated.", "The remaining notes are on the crystal's structure and ground state.", "The gap in r²SCAN is typically 20 to 30% too narrow, by our tests."], "caution": "The crystal's structure or ground state is in some doubt; see the notes after the results.", "values": {"net_doping_per_cm3": [1e+18, 1e+19, 1e+20, 1e+21], "seebeck_coefficient_microvolt_per_K": {"300 K": [-418, -227, -79, -63], "600 K": [-528, -334, -166, -99], "900 K": [-631, -435, -253, -133]}, "seebeck_coefficient_with_scattering_by_density_of_states_microvolt_per_K": {"300 K": [-365, -176, -37, 81], "600 K": [-458, -262, -88, 40], "900 K": [-536, -339, -152, -1]}, "seebeck_coefficient_by_axis_microvolt_per_K": {"a": {"300 K": [-414, -222, -71, -71], "600 K": [-518, -323, -156, -104], "900 K": [-623, -427, -247, -137]}, "c": {"300 K": [-423, -232, -86, -57], "600 K": [-538, -344, -176, -96], "900 K": [-639, -442, -259, -130]}}, "conductivity_over_relaxation_time_1e18_per_ohm_m_s": {"300 K": [0.049, 0.49, 4.3, 17], "600 K": [0.039, 0.39, 3.3, 15], "900 K": [0.024, 0.24, 2.1, 12]}, "conductivity_over_relaxation_time_by_axis_1e18_per_ohm_m_s": {"a": {"300 K": [0.039, 0.38, 3.1, 10], "600 K": [0.029, 0.29, 2.3, 9.5], "900 K": [0.017, 0.17, 1.5, 8.2]}, "c": {"300 K": [0.071, 0.7, 6.6, 31], "600 K": [0.06, 0.59, 5.2, 25], "900 K": [0.039, 0.38, 3.5, 21]}}, "fermi_level_above_the_conduction_band_bottom_eV": {"300 K": [-0.06, 0.01, 0.12, 0.31], "600 K": [-0.19, -0.06, 0.08, 0.26], "900 K": [-0.37, -0.19, 0.0, 0.22]}, "conductivity_mass_in_electron_masses": {"300 K": [0.57, 0.58, 0.66, 1.6], "600 K": [0.71, 0.73, 0.86, 1.9], "900 K": [1.2, 1.2, 1.3, 2.3]}, "seebeck_mass_in_electron_masses": {"300 K": [0.56, 0.56, 0.59, 2.1], "600 K": [0.66, 0.67, 0.77, 1.8], "900 K": [0.97, 0.98, 1.1, 1.7]}, "highest_power_factor_over_relaxation_time_1e10_W_per_m_K2_s": {"300 K": 6.8, "600 K": 15, "900 K": 22}, "doping_at_that_power_factor_per_cm3": {"300 K": 1e+21, "600 K": 1e+21, "900 K": 1e+21}, "seebeck_coefficient_at_that_power_factor_microvolt_per_K": {"300 K": -63, "600 K": -99, "900 K": -133}, "with_a_coefficient_of_at_least_100_microvolt_per_K": {"highest_power_factor_over_relaxation_time_1e10_W_per_m_K2_s": {"300 K": 3.0, "600 K": 15}, "doping_at_that_power_factor_per_cm3": {"300 K": 3e+19, "600 K": 1e+21}, "seebeck_coefficient_at_that_power_factor_microvolt_per_K": {"300 K": -137, "600 K": -100}}, "gap_of_these_bands_eV": 5.35}, "structure": {"cell": {"a": 5.89, "c": 15.474}, "sites": [["La", "6c", 0, 0, 0.1321], ["Lu", "6c", 0, 0, 0.3516], ["O", "18f", 0.0273, 0.3038, 0.2538]], "relaxed_in": "r²SCAN", "starting_structure": "a calculated one from the Open Quantum Materials Database"}, "ground_state": {"method": "r²SCAN", "program": "dft", "energy_above_hull_meV_per_atom": 74, "magnetic_order": "none"}, "notes_on_the_results": {"notes": ["The bands are r²SCAN's, corrected by a fit to HSE06's own levels at 50 k-points. Near the edges the fit misses a point that is left out of it by about 12 meV, on average.", "The bands have a gap of 5.35 eV, against a gap of 4.22 eV in r²SCAN with spin–orbit coupling. HSE06 places f bands only roughly, so these results would be unreliable if the narrow f bands of La lay near a band edge, which this calculation doesn't tell.", "Within 0.3 eV of their bottom, the conduction bands have minima at Γ (one valley).", "The highest power factor is sought among the dopings of 10¹⁷ to 10²¹ per cm³ that give the coefficient the carriers' own sign, and leave the Fermi level within 0.5 eV of the gap. At 300, 600 and 900 K it is still rising at one of those limits. At 300 and 600 K its coefficient is under 100 μV/K in size, so the carriers' own conduction of heat would leave a poor thermoelectric.", "The remaining notes are on the crystal's structure and ground state.", "The crystal lies 74 meV per atom above another structure of this formula, one from the Materials Project in space group Pnma."]}, "run_times": {"this_property": ["r²SCAN+SOC single point with band energies, 5 runs (10 atoms, 4×4×4 k-mesh): from 9 s (bands at 15 k-points) to 26 s (bands at 83 k-points) on 16 vCPUs (Intel Xeon), summing to 86 s.", "Gaussian-process model of a hybrid's correction to the bands, 4 runs: 1 to 3 s each on 4 vCPUs (AMD EPYC), summing to 9 s.", "HSE06+SOC single point with band energies, 3 runs (10 atoms, 3×3×3 k-mesh, light settings): from 58 s to 2.4 min (both of those: bands at 13 k-points) on 16 vCPUs, summing to 5.7 min.", "BoltzTraP2, band interpolation and Boltzmann transport (10 atoms, 10 bands, 220 irreducible k-points): 10 s on 4 vCPUs (AMD EPYC).", "BoltzTraP2, band interpolation and search for valleys (10 atoms, 10 bands, 220 irreducible k-points): 5 s on 4 vCPUs (AMD EPYC).", "Together these used 1.9 vCPU-hours."]}}